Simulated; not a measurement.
{"formula": "C7H12Cl3CuNO", "space_group": "P-1", "property": "electric field gradients and quadrupole couplings", "method": {"name": "r²SCAN+rVV10", "program": "dft", "known_error": "In our tests on 74 crystals, none a known magnet or with a U, 83 quadrupole couplings lay typically 10% from the measured ones, but small ones can be far off, and in four salts with nearly degenerate d orbitals Fe's Mössbauer splittings were mostly 1.6 to 3 times too large."}, "notes": ["The gradients are for atoms at rest. Vzz is the tensor's principal value of largest size. A coupling is the size of eQVzz/h, for the isotope's tabulated quadrupole moment Q (Stone, IAEA, INDC(NDS)-0833, 2021). A site's number counts its element's sites in the structure's order.", "The gradients are those of the magnetic state, whose order, uneven filling of the orbitals or slight distortion can give a site a gradient or an asymmetry that the structure's symmetry forbids. Where it makes a site's atoms differ, the largest is given. An NQR line leaves out the hyperfine field of that order, which would split it.", "Our tests had no ²H, and no ¹⁴N in a molecule. Where water or a CH₃, NH₃ or NH₄ group turns, a measured coupling is an average, and can be far smaller.", "The remaining notes are on the crystal's structure and ground state.", "r²SCAN binds monovalent Cu in oxides too weakly against divalent Cu and the metal, by about 0.1 eV for each Cu atom in our test against measurement. So it makes Cu₂O unstable against CuO and Cu, though the real one is stable. r²SCAN binds monovalent Cu in halides too weakly against divalent Cu and the metal, by 0.3 to 0.5 eV for each Cu atom in our tests against measurement. So it makes the real CuCl, CuBr and CuI unstable, and halides with less Cu too stable.", "Without a U, the gap in r²SCAN+rVV10 of a compound with moments on an open d shell can be several times too narrow.", "r²SCAN+rVV10 can choose the wrong magnetic order, or give one to a crystal that really has none."], "structure": {"cell": {"a": 8.521, "b": 8.73, "c": 8.755, "alpha": 60.28, "beta": 87.5, "gamma": 74.07}, "sites": [["N", "2i", 0.2244, 0.4269, 0.388], ["H", "2i", 0.0019, 0.9373, 0.1481], ["H", "2i", 0.0591, 0.7262, 0.6561], ["H", "2i", 0.0893, 0.9633, 0.7238], ["H", "2i", 0.0979, 0.8591, 0.3593], ["H", "2i", 0.0992, 0.328, 0.2054], ["H", "2i", 0.13, 0.1041, 0.392], ["H", "2i", 0.1633, 0.2335, 0.8728], ["H", "2i", 0.2454, 0.4765, 0.2571], ["H", "2i", 0.3218, 0.4618, 0.7307], ["H", "2i", 0.3568, 0.5833, 0.4062], ["H", "2i", 0.433, 0.0111, 0.1571], ["H", "2i", 0.4369, 0.0043, 0.3403], ["Cu", "2i", 0.4237, 0.7546, 0.873], ["C", "2i", 0.0204, 0.0923, 0.7182], ["C", "2i", 0.0734, 0.2512, 0.3416], ["C", "2i", 0.1141, 0.2304, 0.6368], ["C", "2i", 0.1382, 0.3038, 0.4576], ["C", "2i", 0.1807, 0.289, 0.7337], ["C", "2i", 0.27, 0.4158, 0.656], ["C", "2i", 0.2909, 0.4836, 0.4801], ["O", "2i", 0.4305, 0.0859, 0.212], ["Cl", "2i", 0.2891, 0.5382, 0.9879], ["Cl", "2i", 0.359, 0.8338, 0.083], ["Cl", "2i", 0.3871, 0.802, 0.5945]], "relaxed_in": "r²SCAN+rVV10", "starting_structure": "a measured one from the Crystallography Open Database"}, "values": {"sites": {"N": {"Vzz_1e21_V_per_m2": 1.93, "asymmetry": 0.62, "isotope": "14N", "quadrupole_coupling_size_MHz": 0.954, "highest_NQR_line_MHz": 0.862}, "H1": {"Vzz_1e21_V_per_m2": 2.85, "asymmetry": 0.06, "isotope": "2H", "quadrupole_coupling_size_MHz": 0.197, "highest_NQR_line_MHz": 0.15}, "H2": {"Vzz_1e21_V_per_m2": 2.71, "asymmetry": 0.04, "isotope": "2H", "quadrupole_coupling_size_MHz": 0.187, "highest_NQR_line_MHz": 0.142}, "H3": {"Vzz_1e21_V_per_m2": 2.73, "asymmetry": 0.03, "isotope": "2H", "quadrupole_coupling_size_MHz": 0.189, "highest_NQR_line_MHz": 0.143}, "H4": {"Vzz_1e21_V_per_m2": 2.73, "asymmetry": 0.04, "isotope": "2H", "quadrupole_coupling_size_MHz": 0.189, "highest_NQR_line_MHz": 0.143}, "H5": {"Vzz_1e21_V_per_m2": 2.77, "asymmetry": 0.06, "isotope": "2H", "quadrupole_coupling_size_MHz": 0.192, "highest_NQR_line_MHz": 0.147}, "H6": {"Vzz_1e21_V_per_m2": 2.72, "asymmetry": 0.03, "isotope": "2H", "quadrupole_coupling_size_MHz": 0.188, "highest_NQR_line_MHz": 0.143}, "H7": {"Vzz_1e21_V_per_m2": 2.81, "asymmetry": 0.05, "isotope": "2H", "quadrupole_coupling_size_MHz": 0.194, "highest_NQR_line_MHz": 0.148}, "H8": {"Vzz_1e21_V_per_m2": 2.73, "asymmetry": 0.16, "isotope": "2H", "quadrupole_coupling_size_MHz": 0.188, "highest_NQR_line_MHz": 0.149}, "H9": {"Vzz_1e21_V_per_m2": 2.78, "asymmetry": 0.05, "isotope": "2H", "quadrupole_coupling_size_MHz": 0.192, "highest_NQR_line_MHz": 0.147}, "H10": {"Vzz_1e21_V_per_m2": 2.74, "asymmetry": 0.07, "isotope": "2H", "quadrupole_coupling_size_MHz": 0.19, "highest_NQR_line_MHz": 0.146}, "H11": {"Vzz_1e21_V_per_m2": 3.54, "asymmetry": 0.12, "isotope": "2H", "quadrupole_coupling_size_MHz": 0.244, "highest_NQR_line_MHz": 0.191}, "H12": {"Vzz_1e21_V_per_m2": 3.51, "asymmetry": 0.12, "isotope": "2H", "quadrupole_coupling_size_MHz": 0.243, "highest_NQR_line_MHz": 0.189}, "Cu": {"Vzz_1e21_V_per_m2": -12.7, "asymmetry": 0.56, "Vzz_axis": "at 85° to its shortest bond (to O)", "isotope": "63Cu", "quadrupole_coupling_size_MHz": 67.7, "highest_NQR_line_MHz": 35.6}, "C1": {"Vzz_1e21_V_per_m2": 1.04, "asymmetry": 0.42}, "C2": {"Vzz_1e21_V_per_m2": 1.29, "asymmetry": 0.26}, "C3": {"Vzz_1e21_V_per_m2": 2.91, "asymmetry": 0.19}, "C4": {"Vzz_1e21_V_per_m2": -3.2, "asymmetry": 0.8}, "C5": {"Vzz_1e21_V_per_m2": 4.04, "asymmetry": 0.07}, "C6": {"Vzz_1e21_V_per_m2": 3.34, "asymmetry": 0.25}, "C7": {"Vzz_1e21_V_per_m2": -3.46, "asymmetry": 0.61}, "O": {"Vzz_1e21_V_per_m2": -13.8, "asymmetry": 0.58, "isotope": "17O", "quadrupole_coupling_size_MHz": 8.54, "highest_NQR_line_MHz": 2.42}, "Cl1": {"Vzz_1e21_V_per_m2": 11.9, "asymmetry": 0.25, "isotope": "35Cl", "quadrupole_coupling_size_MHz": 23.6, "highest_NQR_line_MHz": 11.9}, "Cl2": {"Vzz_1e21_V_per_m2": 13.1, "asymmetry": 0.02, "isotope": "35Cl", "quadrupole_coupling_size_MHz": 25.9, "highest_NQR_line_MHz": 12.9}, "Cl3": {"Vzz_1e21_V_per_m2": 12.4, "asymmetry": 0.04, "isotope": "35Cl", "quadrupole_coupling_size_MHz": 24.5, "highest_NQR_line_MHz": 12.3}}}, "ground_state": {"method": "r²SCAN+rVV10", "program": "dft", "energy_above_hull_meV_per_atom": 101, "magnetic_order": "antiferromagnetic"}, "notes_on_the_results": {"notes": ["By Löwdin's projections, Cu's d orbitals hold 9.38 electrons, and dxy + dx²−y² − (dxz + dyz)/2 − dz² is −0.54, with z along the axis of Vzz. These counts move charge from anions to cations, so they compare only between sites with like neighbours, and to about 0.03 electron. A positive imbalance makes Vzz more positive, but uneven p orbitals, which aren't counted, often outweigh it."]}, "run_times": {"this_property": ["r²SCAN+rVV10 single point with electric field gradients (100 atoms, 48 k-points, spin-polarised): 2.3 min on 16 vCPUs (AMD EPYC).", "r²SCAN+rVV10 single point (100 atoms, 48 k-points, spin-polarised): 3.7 min on 16 vCPUs (AMD EPYC).", "Together these used 96 vCPU-minutes."]}}